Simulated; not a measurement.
{"formula": "LaPd2F11", "space_group": "I4/mcm", "property": "Bader charges", "method": {"name": "r²SCAN, with Bader's analysis of the density", "program": "our DFT code", "known_error": "In our tests on over 100 crystals, our DFT code's and VASP's mean charges of an element differed by 0.01 e in the median, and by about 0.3 e at most, in perchlorates, where our DFT code's match a calculation with all the electrons."}, "notes": ["Sites are numbered by element in the order of the structure's list, and are given only where an element's atoms differ by 0.05 e or more.", "A Bader charge is not an oxidation state: in a salt it's usually smaller, and in an alloy it also counts how the atoms share the space.", "Our own script averages the atoms' charges, and gives any maximum of the density on a bond between two like atoms of a non-metal or metalloid to those atoms.", "The remaining notes are on the crystal's structure and ground state.", "In our tests on compounds of Rh, Ir, Pd, Pt or Au with oxygen or a halogen, the gap in r²SCAN was typically 30 to 50% narrower than HSE06's, which may itself be too wide."], "values": {"mean_charges_e": {"La": 2.46, "Pd": 1.94, "F": -0.58}, "charges_of_unlike_sites_e": {"F1": -0.58, "F2": -0.46, "F3": -0.61}, "mean_basin_volumes_Å3": {"La": 18.1, "Pd": 10.4, "F": 14.1}}, "structure": {"cell": {"a": 8.854, "c": 10.562}, "sites": [["La", "4a", 0, 0, 0.25], ["Pd", "8h", 0.1615, 0.6615, 0], ["F", "4d", 0, 0.5, 0], ["F", "8h", 0.3082, 0.8082, 0], ["F", "32m", 0.0589, 0.2257, 0.3708]], "relaxed_in": "r²SCAN", "starting_structure": "a calculated one from the Alexandria database"}, "ground_state": {"method": "r²SCAN", "program": "our DFT code", "energy_above_hull_meV_per_atom": 29, "magnetic_order": "none"}, "notes_on_the_results": {"notes": ["The basins leave out 6% of the cell, where the density is under 0.001 electrons per bohr³."]}, "run_times": {"this_property": ["Our DFT code, r²SCAN single point with Bader charges (28 atoms, 5×5×5 k-mesh): 12 s on 16 vCPUs (AMD EPYC)."]}}